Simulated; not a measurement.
{"formula": "Ba2SrF6", "space_group": "Immm", "property": "refractive index and optical absorption", "method": {"name": "r²SCAN by independent particles, moved to HSE06's gap, without excitons, local fields, phonons or spin–orbit coupling", "program": "dft", "known_error": "In our tests on 54 crystals with direct gaps over 1.2 eV, it missed the refractive index measured below the gap by 3% on average, while Abbe numbers were about a quarter too high, and absorption near the edge was often only half the measured."}, "notes": ["The onsets rest on HSE06's gap, which is too narrow in such halides, and leave out excitons, which lower a real edge and so take back part of that error. In our tests on five, that gap lay from 1.5 eV under the measured edge of absorption to 0.3 above it.", "The remaining notes are on the crystal's structure and ground state.", "The gap of a halide in r²SCAN is typically 25 to 35% too narrow, by our tests."], "structure": {"cell": {"a": 4.285, "b": 6.078, "c": 12.823}, "sites": [["Ba", "4i", 0, 0, 0.3352], ["Sr", "2a", 0, 0, 0], ["F", "4h", 0, 0.2662, 0.5], ["F", "8l", 0, 0.2416, 0.1601]], "relaxed_in": "r²SCAN", "starting_structure": "a calculated one from the Alexandria database"}, "values": {"refractive_index_at_long_wavelengths": 1.49, "electronic_permittivity": 2.23, "refractive_index_at_589_nm": 1.5, "birefringence_at_long_wavelengths": 0.001, "birefringence_at_589_nm": 0.001, "abbe_number": 95, "onset_of_direct_absorption_at_1_per_μm_eV": 8.9, "onset_above_band_gap_eV": 0.16, "onset_of_direct_absorption_at_10_per_μm_eV": 9.53, "direct_absorption_at_589_nm_per_μm": 0, "efficiency_of_an_ideal_solar_cell_0.5_μm_thick_by_direct_absorption_percent": 0.0}, "ground_state": {"method": "r²SCAN", "program": "dft", "energy_above_hull_meV_per_atom": 12, "magnetic_order": "none"}, "notes_on_the_results": {"notes": ["Every transition is moved up by 1.37 eV, which makes the least direct gap 8.77 eV, as in HSE06. The band gap in HSE06 is 8.74 eV, and without phonons nothing is absorbed between the two.", "The transition across r²SCAN's least direct gap, at Γ, is forbidden or nearly so: its Kane energy 2|p|²/m is under 0.01 eV. The first transition at that point whose mean Kane energy is 1 eV or more lies 0.12 eV higher.", "The polarisations' onsets lie close together: their spread, from where one reaches 1 per μm to where all do, is 0.04 eV.", "Up to 16 eV, the mean ε₂, smoothed, has peaks of 1.4 at 11.0 eV, 4.3 at 12.3 eV, 2.2 at 14.6 eV and 2.0 at 15.3 eV."]}, "run_times": {"this_property": ["HSE06 single point with band energies (9 atoms, 36 k-points, bands at 7 k-points): 10 s on 16 vCPUs (AMD EPYC).", "r²SCAN single point with independent-particle optics, 2 runs (9 atoms, 120 k-points): 12 s (1 k-point for the optics, 40 empty bands) and 4.3 min (54 empty bands) on 4 vCPUs (AMD EPYC).", "Together these used 21 vCPU-minutes."]}}